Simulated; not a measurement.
{"material": "amorphous C₅₂Si₂₄N₁₄O₁₀ at 2.413 g/cm³", "nominal_atomic_percent": {"C": 52.0, "N": 14.0, "O": 10.0, "Si": 24.0}, "how_its_cells_were_made": "Learned potentials (NEPs) cooled 6 melts of about 100 atoms (starting temperature 4300 to 4900 K) at 9.7 to 170 K/ps, at the stated density. Of several coolings of each, the amorphous one of lowest energy was annealed by the learned potential PET-MAD. The amorphous ones were 6 from NEP89. VASP, in r²SCAN+rVV10 without spin, then relaxed each glass's atoms at 0 K. Springs hindered gas molecules from forming while it was hot, and O from bonding to C or H. The density is an input. So fast a quench leaves far more dangling bonds than a real film has, and the composition may really crystallise or unmix.", "cell": "Number 2 of 6. One cell's values scatter about the glass's.", "atoms_in_the_cell": {"C": 52, "N": 14, "O": 10, "Si": 24}, "structure": {"method": "A learned potential's quench, last relaxed in r²SCAN+rVV10 by our DFT code.", "cubic_cell_side_angstrom": 10.442, "positions_angstrom": {"C": [[2.3, 2.31, 6.57], [1.95, 4.98, 0.85], [3.01, 9.23, 7.33], [3.87, 9.92, 8.26], [0.2, 0.03, 5.23], [4.03, 8.17, 9.92], [0.65, 7.99, 4.0], [10.3, 6.06, 2.78], [5.34, 2.93, 7.96], [2.26, 6.03, 3.65], [5.09, 4.15, 0.81], [6.31, 8.02, 2.46], [1.35, 9.77, 5.57], [2.93, 7.88, 7.09], [5.22, 8.78, 1.67], [6.61, 3.52, 8.33], [3.76, 6.57, 1.32], [8.52, 0.23, 3.87], [2.78, 6.23, 5.15], [7.6, 1.21, 0.74], [6.95, 1.73, 9.99], [3.52, 6.46, 2.8], [9.92, 8.7, 3.68], [2.88, 1.04, 6.91], [2.38, 7.56, 5.78], [9.0, 6.74, 2.43], [9.67, 9.99, 4.26], [5.91, 9.92, 0.91], [4.65, 6.53, 3.63], [5.0, 1.62, 8.42], [6.01, 6.64, 2.94], [2.33, 10.22, 6.55], [8.84, 8.12, 2.92], [7.36, 10.15, 2.98], [5.78, 1.07, 9.5], [2.81, 5.92, 0.33], [3.95, 0.84, 7.86], [7.54, 8.68, 2.75], [10.34, 4.56, 2.58], [6.92, 4.9, 7.73], [1.54, 8.44, 5.07], [0.01, 1.19, 6.13], [4.46, 9.44, 9.4], [4.29, 6.41, 4.98], [3.06, 3.54, 6.82], [5.39, 10.28, 10.1], [6.94, 0.22, 1.54], [0.9, 6.71, 3.41], [4.36, 3.73, 7.26], [4.33, 7.87, 0.78], [7.45, 2.9, 9.28], [0.95, 2.33, 6.16]], "N": [[9.84, 1.56, 9.23], [9.3, 4.54, 5.53], [1.68, 5.92, 8.19], [6.94, 7.71, 7.87], [8.8, 8.05, 10.0], [9.96, 4.14, 8.08], [9.38, 6.65, 7.58], [7.69, 6.64, 5.37], [5.07, 6.6, 6.07], [9.89, 5.75, 10.25], [9.45, 9.54, 8.19], [6.94, 6.24, 0.12], [8.94, 1.58, 6.39], [4.36, 3.21, 0.72]], "O": [[4.3, 1.08, 2.38], [8.08, 2.82, 3.93], [0.18, 0.92, 1.53], [6.37, 1.22, 5.19], [4.46, 9.86, 4.22], [2.49, 1.26, 0.54], [2.41, 9.75, 2.24], [2.55, 2.99, 2.71], [1.0, 9.37, 10.43], [6.45, 9.07, 5.56]], "Si": [[1.8, 4.45, 2.63], [8.37, 5.57, 6.58], [10.44, 5.73, 8.58], [7.98, 1.56, 4.96], [6.52, 6.3, 8.88], [5.04, 5.43, 7.38], [8.63, 6.66, 0.52], [0.13, 4.37, 0.62], [6.52, 7.6, 6.17], [5.67, 5.78, 1.22], [1.51, 0.05, 1.07], [9.33, 3.19, 9.36], [8.91, 4.2, 3.87], [9.82, 9.39, 9.94], [6.05, 10.22, 4.48], [9.39, 0.91, 0.41], [0.14, 3.91, 6.45], [3.98, 9.94, 2.67], [2.04, 5.11, 6.61], [9.63, 0.73, 7.73], [8.62, 8.04, 8.25], [3.38, 2.13, 1.59], [7.61, 6.05, 3.72], [3.04, 6.79, 8.92]]}}, "density": {"method": "It's an input.", "g_per_cm3": 2.41}, "pressure": {"method": "The static pressure at that density, in r²SCAN+rVV10 by our DFT code.", "known_error": "It was within 1.5 GPa of VASP's in 19 films. It depends on the quench, and isn't a prediction of a deposited film's stress.", "gpa": -3.0}, "thermal_conductivity": {"method": "Calculated by the harmonic theory of Allen and Feldman, in r²SCAN+rVV10 without spin, by our plane-wave PAW DFT code. That relaxed the cell's atoms again at its volume, to 0.003 eV/Å, and found its force constants by perturbation theory, at 500 eV and the k-point (¼, ¼, ¼). They were interpolated to 4×4×4 wavevectors. The long-ranged forces of the Born charges are left out in this cell, where the filled and empty levels at that k-point, which may be a defect's, lie within 0.5 eV, and the levels there are smeared by 0.05 eV. A mode's diffusivity sums its couplings to the others by the heat flux, and we gave that sum's delta function a Gaussian's standard deviation of 2.1 meV, which is four spacings of the lower half of the modes. The modes have Bose–Einstein statistics, and the structure is frozen at every temperature. Anharmonicity, the long free paths of sound waves, any electrons' heat and a film's interfaces are left out.", "known_error": "It failed its check, and can read far too low. For 17 films of silicon nitride, silicon and carbon at room temperature, it gave a median 0.7 of the measured value, and 0.4 to 1.0 for eight in ten. It told them apart no better than one constant does. Hydrogenated silicon came out at a third of the measured value, and a bulk diamond-like carbon at under a tenth. Three carbon films read 0.8 to 1.5 at room temperature, and 0.4 to 0.9 at 100 K.", "at_300_k_w_per_m_k": 1.15, "along_x_y_and_z_at_300_k_w_per_m_k": [1.24, 1.14, 1.06], "by_temperature_w_per_m_k": {"100 K": 0.407, "150 K": 0.657, "200 K": 0.863, "250 K": 1.02, "300 K": 1.15, "400 K": 1.32, "500 K": 1.43, "600 K": 1.49}}, "run_times": ["r²SCAN+rVV10 relaxation, perturbation theory and Allen–Feldman sums in our DFT code (100 atoms): 437 s on 16 vCPUs (AMD EPYC)."]}